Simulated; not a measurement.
{"formula": "MgMnGe", "space_group": "P4/nmm", "property": "magnetic moments under pressure", "method": {"name": "r²SCAN, from cells of slightly less and more volume with the shape and atoms relaxed, at 0 K", "program": "dft", "known_error": "In our tests of r²SCAN on three strongly magnetic metals, the net moment's fall with pressure was within 12% of the measured one in two of them, but three times too small in YFe₂, and in 29 crystals whose d ln m/d ln V was 1 or more, another meta-GGA found no magnetic order in half, and typically differed by a factor of two in the rest."}, "notes": ["r²SCAN can give V, Cr or Mn moments that are too large, or that the real metal lacks, and may then make it far too soft. In one test, on ten metals in which a third or more of the atoms were of those elements and had at least 1 μB, three bulk moduli were 24 to 43% below the measured ones, and the rest within 18%.", "The remaining notes are on the crystal's structure and ground state.", "r²SCAN can give a metal moments that are too large, or that the real one lacks, and can choose the wrong order.", "r²SCAN's large moments on Mn made several metals' volumes over 5% too large in our tests."], "values": {"log_moment_slope_with_log_volume": 0.63, "hydrostatic_bulk_modulus_GPa": 67.2}, "structure": {"origin_choice": 2, "cell": {"a": 4.012, "c": 6.538}, "sites": [["Mg", "2c", 0.25, 0.25, 0.3377], ["Mn", "2a", 0.75, 0.25, 0], ["Ge", "2c", 0.25, 0.25, 0.7557]], "relaxed_in": "r²SCAN", "starting_structure": "a measured one from the Crystallography Open Database"}, "ground_state": {"method": "r²SCAN", "program": "dft", "energy_above_hull_meV_per_atom": 0, "magnetic_order": "antiferromagnetic"}, "notes_on_the_results": {"notes": ["With 2% less and more volume (steps of 0.02 in ln V), and the shape and atoms relaxed, in the same magnetic order, the pressure changes by +1.40 and −1.29 GPa, which is a bulk modulus of 67.2 GPa. Each 1% of volume changes a by 0.36% and c by 0.28%.", "The integral of the spin density's size, which is 1.36 μB per atom, changes by −1.29% when squeezed and by +1.24% when stretched, so d ln m/d ln V is 0.63."]}, "run_times": {"this_property": ["r²SCAN relaxation in a fixed cell, 5 runs (6 atoms, 810 k-points, spin-polarised): from 17 s (1 step) to 33 s (3 steps) on 16 vCPUs, summing to 2.0 min."]}}